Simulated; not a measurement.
{"formula": "La3VO6", "space_group": "Cmc2_1", "property": "electric field gradients and quadrupole couplings", "method": {"name": "r²SCAN+U (U = 1 eV on V)", "program": "dft", "known_error": "In our tests on 74 crystals, none a known magnet or with a U, 83 quadrupole couplings lay typically 10% from the measured ones, but small ones can be far off, and in four salts with nearly degenerate d orbitals Fe's Mössbauer splittings were mostly 1.6 to 3 times too large."}, "notes": ["The gradients are for atoms at rest. Vzz is the tensor's principal value of largest size. A coupling is the size of eQVzz/h, for the isotope's tabulated quadrupole moment Q (Stone, IAEA, INDC(NDS)-0833, 2021). A site's number counts its element's sites in the structure's order.", "The gradients are those of the magnetic state, whose order, uneven filling of the orbitals or slight distortion can give a site a gradient or an asymmetry that the structure's symmetry forbids. Where it makes a site's atoms differ, the largest is given. An NQR line leaves out the hyperfine field of that order, which would split it.", "The remaining notes are on the crystal's structure and ground state.", "In our tests on oxides, the gap in r²SCAN with a U missed measured ones by 0.5 eV on average, and was about as often too wide as too narrow.", "r²SCAN+U can choose the wrong magnetic order, or give one to a crystal that really has none."], "caution": "Some of these results are doubtful; see the notes after them.", "structure": {"cell": {"a": 9.417, "b": 11.841, "c": 5.742}, "sites": [["La", "4a", 0, 0.1051, 0], ["La", "8b", 0.1945, 0.3928, 0.0368], ["V", "4a", 0, 0.3074, 0.5739], ["O", "4a", 0, 0.286, 0.2439], ["O", "4a", 0, 0.453, 0.7151], ["O", "8b", 0.1518, 0.2391, 0.7425], ["O", "8b", 0.1593, 0.012, 0.2712]], "relaxed_in": "r²SCAN+U (U = 1 eV on V)", "starting_structure": "a calculated one from the Alexandria database"}, "values": {"sites": {"La1": {"Vzz_1e21_V_per_m2": -4.15, "asymmetry": 0.94, "isotope": "139La", "quadrupole_coupling_size_MHz": 20.7, "highest_NQR_line_MHz": 4.0}, "La2": {"Vzz_1e21_V_per_m2": -12.9, "asymmetry": 0.96, "isotope": "139La", "quadrupole_coupling_size_MHz": 64.2, "highest_NQR_line_MHz": 12.4}, "V": {"Vzz_1e21_V_per_m2": -1.34, "asymmetry": 0.43, "Vzz_axis": "at 41° to its shortest bond (to O)", "isotope": "51V", "quadrupole_coupling_size_MHz": 1.68, "highest_NQR_line_MHz": 0.353}, "O1": {"Vzz_1e21_V_per_m2": 2.05, "asymmetry": 0.27, "isotope": "17O", "quadrupole_coupling_size_MHz": 1.27, "highest_NQR_line_MHz": 0.376}, "O2": {"Vzz_1e21_V_per_m2": -0.89, "asymmetry": 0.6, "isotope": "17O", "quadrupole_coupling_size_MHz": 0.552, "highest_NQR_line_MHz": 0.156}, "O3": {"Vzz_1e21_V_per_m2": 2.34, "asymmetry": 0.46, "isotope": "17O", "quadrupole_coupling_size_MHz": 1.45, "highest_NQR_line_MHz": 0.419}, "O4": {"Vzz_1e21_V_per_m2": -0.97, "asymmetry": 0.66, "isotope": "17O", "quadrupole_coupling_size_MHz": 0.6, "highest_NQR_line_MHz": 0.168}}}, "ground_state": {"method": "r²SCAN+U", "program": "dft", "energy_above_hull_meV_per_atom": 64, "magnetic_order": "ferromagnetic", "kind_of_order_is_decided_in_this_method": false}, "notes_on_the_results": {"notes": ["By Löwdin's projections, V's d orbitals hold 3.36 electrons, and dxy + dx²−y² − (dxz + dyz)/2 − dz² is +0.22, with z along the axis of Vzz. These counts move charge from anions to cations, so they compare only between sites with like neighbours, and to about 0.03 electron. A positive imbalance makes Vzz more positive, but uneven p orbitals, which aren't counted, often outweigh it.", "Where the asymmetry is near 1, Vzz's sign and axis say little.", "The remaining notes are on the crystal's structure and ground state.", "The magnetic order is undecided, since the lowest states are too close to rank with confidence.", "The gap depends on the order: in r²SCAN+U and on the same k-points, another state, with opposed spins and no net moment, has a gap that is 0.11 eV wider.", "The electrons with a U may settle in several states, and this is the lowest that a search found in this cell."]}, "run_times": {"this_property": ["r²SCAN+U single point with electric field gradients (20 atoms, 128 k-points, spin-polarised): 35 s on 16 vCPUs (AMD EPYC).", "r²SCAN+U single point (20 atoms, 128 k-points, spin-polarised): 44 s on 16 vCPUs (AMD EPYC).", "Together these used 21 vCPU-minutes."]}}